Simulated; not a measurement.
{"property": "binding of a point defect to a dislocation", "host": "AlAs", "host_structure": "zinc-blende", "dislocation": "30° Shockley partial", "burgers_vector": "1/6⟨112⟩, 2.32 Å long", "line": "⟨110⟩", "glide_plane": "{111}", "core": "As core", "form": "glide set, with its core atoms paired along the line", "defect": "Al in place of As", "series": ["Substitutes for As, and its vacancy, at the 30° Shockley partial (As core) in AlAs, by defect", "Al in place of As at the dislocations of AlAs, by dislocation"], "definition": "The defect's energy in the perfect crystal less that at its best place found at the core, each over the same cell without it, so that a positive value means attraction. The defect is defined by the atoms added and removed, and may take any shape. The main value has the Fermi level at the middle of each method's own gap, and on each side the charge that HSE06 makes stable there, among those found. The cores' own bands keep their filling.", "cell": "A periodic cell of 576 atoms, 16.1 Å long along the line, has two straight dislocations of opposite sign, joined by a ribbon of intrinsic stacking fault. Each lies 19 Å from the nearest other, and the cell was strained to cancel its mean stress, except along the line. The two cores are chemically unlike, and can carry opposite charges, which shifts each one's electrostatic potential. One dislocation takes the defect.", "method": "Plane-wave PAW DFT in our DFT code, at 0 K, with no vibrations or spin–orbit coupling. Every run has a cutoff of 330 eV (the middle of its fade, and below the program's default for many elements), with our DFT code's larger frozen core for As, and Gaussian smearing of 0.01 eV. r²SCAN relaxed the structures, at its own lattice. The values in HSE06 and a dielectric-dependent r²SCAN hybrid (12.1% exact exchange, which is 1/ε∞ in r²SCAN) are single points on those. Each supercell's energy follows our DFT code's search for lower electronic states, magnetic ones included. The reference is a perfect supercell of 576 atoms with the same length along the line. Forces are under 0.02 eV/Å, at the k-point (¼, ¼, ¼). Charged cells have Kumagai and Oba's correction, with r²SCAN's static permittivity (a mean of 10.3), and the two cells are aligned by the potential at the atoms farthest from the cores. A charge counts only where our own test finds its carriers bound to the defect, and not spread through the cell or along a core. A carrier that only a hybrid's own relaxation would trap is missed.", "search": "At the core the learned potential PET-MAD made 62 relaxations, from unlike sites and from random leaps. At each charge of the main search another learned potential relaxed 42 starts. DFT relaxed 36 structures: the lowest of those and some sites picked for their strain or bonding, and at other charges its own lowest and some with a bond opened. The perfect crystal was searched likewise, with 17 in DFT.", "known_errors": "This kind of calculation missed its small check against measurements. In Si, r²SCAN binds neutral O 44% and neutral B 90% more strongly than measured, and neutral Au 53% more weakly, though measurements average over sites. A weaker check of sites, mostly against images of nitride alloys, passed with 9 of 10: in eight cases in GaN, AlN and diamond (four from one experiment) r²SCAN puts the solute on the observed side of the core, as its size alone would, and in GaN it picks the dislocation that gathers more Al, but not the one that gathers more Mg. Binding energies in other hosts, and the charge levels, are unchecked. In 15 repeats, a cell with 1.8 times the atoms changed r²SCAN's binding by 0.025 eV (3%) on average, and by up to 0.08 eV (20%) for a charged dopant in GaAs. In 5, a longer line changed it by 0.016 eV (1%) on average. In 29 random cases, two searches from different seeds, one twice as wide and neither with exchanges of atoms, gave main values within 0.05 eV in 25. For a vacancy and an interstitial in SiC they differed by 0.6 and 0.7 eV (19 and 66%). In 6 cases the energy at some charge differed by over 0.1 eV, so the other charges and the levels are less sure. On 67 bindings in 14 semiconductors, r²SCAN in VASP differed by 0.024 eV (2%) on average, and at most by 0.18 eV (43%), for Cu in InP. That leaves out five in which VASP ended in another spin state, and those in which it gave no value. In 58 tests of r²SCAN, PBEsol and RPBE on small cells, these settings gave forces within 0.5% of those at 600 eV with the default cores.", "charge": {"at_the_core": 0, "in_the_perfect_crystal": 0}, "binding_energy_eV": {"r²SCAN": 1.85, "HSE06": 1.87, "dielectric-dependent r²SCAN hybrid": 1.87}, "agreement": "All find attraction. They span 0.02 eV, or 1% of their mean size.", "by_charge": {"+2": {"r²SCAN at the core": "changes the other dislocation's bonds, probably by passing carriers to it", "r²SCAN in the perfect crystal": "4 Al at 2.65–3.07 Å, 2.0 μB, and metastable, as freeing carriers to a band gains 0.12 eV"}, "+1": {"r²SCAN at the core": "changes the other dislocation's bonds, probably by passing carriers to it", "r²SCAN in the perfect crystal": "4 Al at 2.66 Å, 3.0 μB"}, "0": {"r²SCAN at the core": "2 As + 3 Al at 2.50–2.86 Å, 0.0 μB", "r²SCAN in the perfect crystal": "4 Al at 2.57–2.58 Å, 2.0 μB", "binding_eV": {"r²SCAN": 1.85, "HSE06": 1.87}}, "−1": {"r²SCAN at the core": "3 Al + 1 As at 2.48–2.64 Å, 1.0 μB", "r²SCAN in the perfect crystal": "4 Al at 2.49–2.52 Å, 1.0 μB", "binding_eV": {"r²SCAN": 1.98, "HSE06": 1.95}}, "−2": {"r²SCAN at the core": "2 As + 3 Al at 2.53–2.73 Å, 0.0 μB, but not stable while the clean core is neutral, so the core itself may hold these carriers", "r²SCAN in the perfect crystal": "4 Al at 2.44–2.45 Å, 0.0 μB"}, "−3": {"r²SCAN at the core": "3 Al + 2 As at 2.51–2.93 Å, 1.0 μB, but not stable while the clean core is neutral, so the core itself may hold these carriers", "r²SCAN in the perfect crystal": "not calculated"}}, "charge_levels": {"about": "Transitions between the charges that count, in eV above the perfect crystal's valence edge, so with no shallow, hydrogen-like ones. HSE06 has only the charges that r²SCAN makes stable, or nearly so, in or near its gap, at the core or in the crystal. The core's are given only within the window in which the clean core stays neutral, as judged by the clean array's bands and by opening a bond to trap two carriers.", "r²SCAN": {"crystal's_gap": 1.81, "in_the_perfect_crystal": {"+1/0": 0.53, "0/−1": 0.97, "−1/−2": 1.45}, "window": [0.69, 1.05], "at_the_core": {"0/−1": 0.84}, "binding_eV_with_the_Fermi_level_at_the_window's_ends": [1.85, 1.98]}, "HSE06": {"crystal's_gap": 2.09, "in_the_perfect_crystal": {"+2/+1": 0.05, "+1/0": 0.76, "0/−1": 1.15, "−1/−2": 1.6}, "window": [0.68, 1.34], "at_the_core": {"0/−1": 1.07}, "binding_eV_with_the_Fermi_level_at_the_window's_ends": [1.79, 1.95]}}, "by_place": {"about": "r²SCAN's binding at each unlike place that it relaxed, with the charge 0 there and in the perfect crystal.", "columns": ["x from the core's middle (Å)", "y", "the clean site's volume (% over the crystal's)", "nearest atoms", "binding (eV)"], "rows": [[-0.5, -1.1, 5.5, "2 As + 3 Al at 2.50–2.86 Å, with 0 μB, for 2 in the crystal", 1.85], [0.0, -1.0, 4.8, "2 As + 3 Al at 2.50–2.93 Å, with 0 μB, for 2 in the crystal", 1.79], [-0.1, -1.0, 5.5, "3 Al + 1 As at 2.48–2.87 Å, with 0 μB, for 2 in the crystal", 1.79], [-2.6, -1.0, 4.4, "2 Al + 1 As at 2.47–2.65 Å, with 0 μB, for 2 in the crystal", 1.68], [-2.8, -0.6, 4.4, "3 Al + 1 As at 2.51–2.94 Å, with 0 μB, for 2 in the crystal", 1.57], [-1.9, 2.5, 6.2, "4 Al at 2.52–2.72 Å, with 0 μB, for 2 in the crystal", 0.86], [1.3, -4.4, -5.0, "4 Al + 1 As at 2.45–2.95 Å, with 0 μB, for 2 in the crystal", 0.07], [9.7, 9.1, 0.0, "4 Al at 2.54–2.62 Å", 0.03, "between the dislocations"]]}, "structures_in_r²SCAN": {"about": "Of the main states. Atoms are given in Å from the guest, with z along the line, and at the core y normal to {111}. The crystal's nearest neighbours are 2.46 Å apart. A Löwdin charge depends on its basis, and suits only a comparison of the two places.", "clean_core": {"period_ang": 8.03, "in_8.03_ang_of_line": {"rings_of_3_4_5_or_7_atoms": {"5": 3}, "atoms_without_their_four_usual_neighbours": {"As bonded to 3 Al and 1 As": 2}}, "shortest_and_longest_bonds_ang": {"Al–As": [2.41, 2.55], "As–As": [2.53, 2.53]}, "least_and_greatest_bond_angle_deg": [91, 125]}, "at_the_core": {"ang_from_the_core's_middle": 1.2, "side": "the extra half-plane's (compressed)", "clean_site's_Voronoi_volume_percent_over_the_crystal's": 5.5, "clean_site's_neighbours": {"Al": 3, "As": 1}, "electron's_potential_energy_at_the_clean_site_over_the_far_atoms'_eV": -0.8, "nearest_atoms": "2 As + 3 Al at 2.50–2.86 Å", "ang_off_its_site": 0.58, "host_atoms_that_moved_over_0.3_bonds": 0, "Lowdin_charge_e": -0.03, "moment_added_to_the_cell_muB": 0.0, "atoms": ["Al 0.00 0.00 0.00", "As 0.30 0.15 -2.47", "Al 0.18 -2.29 1.06", "Al 2.23 1.28 0.77", "Al -1.69 1.35 1.65", "As -2.82 0.30 -0.40", "Al -1.84 1.21 -2.50", "As 1.47 -3.16 -0.87", "Al 0.28 -2.27 -2.79", "As 3.55 0.34 -1.13", "Al -3.12 -2.19 -0.57", "As -2.09 -3.11 1.41", "Al 2.40 1.17 -3.16", "As 2.13 3.69 0.36", "Al 3.67 -2.14 -1.03", "As 3.35 0.35 2.83", "As -1.49 3.63 -2.04"]}, "in_the_perfect_crystal": {"nearest_atoms": "4 Al at 2.57–2.58 Å", "ang_off_its_site": 0.01, "host_atoms_that_moved_over_0.3_bonds": 0, "Lowdin_charge_e": -0.16, "moment_added_to_the_cell_muB": 2.0, "guest's_Hirshfeld_moment_muB": 0.57, "relaxation_volume_from_the_cell's_pressure_ang3": 9.7, "atoms": ["Al 0.00 0.00 0.00", "Al 2.46 0.74 0.00", "Al -1.29 0.91 -2.03", "Al -1.29 0.91 2.03", "Al 0.11 -2.57 0.00", "As 2.31 3.23 0.00", "As -0.02 0.01 -3.98", "As -0.02 0.01 3.98", "As -2.28 -3.26 0.00", "As -1.19 3.35 -2.02", "As -1.19 3.35 2.02", "As 3.54 -0.03 -2.05", "As 1.20 -3.33 -2.05", "As 3.54 -0.03 2.05", "As 1.20 -3.33 2.05", "As -3.56 0.00 -2.02", "As -3.56 0.00 2.03"]}}, "run_times": ["r²SCAN relaxation of the host alone in the dipole's cell, with a search for lower electronic states, in our DFT code (576 atoms): 28 s on one H100.", "a search of a defect's sites and shapes, with the learned potential PET-MAD, 2 runs (576 atoms): 189 to 306 s each on 16 vCPUs (AMD EPYC, Intel Xeon).", "r²SCAN relaxation of the defect in the dipole's cell, with a search for lower electronic states, in our DFT code, 36 runs (576 atoms): 28 to 319 s each on one H100.", "relaxations with a learned potential, and not DFT, 11 runs (576 atoms): 5 to 11 s each on one shared H100.", "r²SCAN relaxation of the host after the guest has left, in the dipole's cell, with a search for lower electronic states, in our DFT code, 5 runs (576 atoms): 30 to 48 s each on one H100.", "HSE06 single point of the defect in the dipole's cell, with a search for lower electronic states, in our DFT code, 4 runs (576 atoms): 49 to 55 s each on one H100.", "HSE06 single point of the host alone in the dipole's cell, with a search for lower electronic states, in our DFT code (576 atoms): 48 s on one H100.", "r²SCAN relaxation of carriers that the clean core traps, in the dipole's cell, with a search for lower electronic states, in our DFT code, 2 runs (576 atoms): 32 to 42 s each on one H100.", "HSE06 single point of carriers that the clean core traps, in the dipole's cell, with a search for lower electronic states, in our DFT code (576 atoms): 60 s on one H100.", "dielectric-dependent r²SCAN hybrid single point of the defect in the dipole's cell, with a search for lower electronic states, in our DFT code (576 atoms): 419 s on one H100.", "dielectric-dependent r²SCAN hybrid single point of the host alone in the dipole's cell, with a search for lower electronic states, in our DFT code (576 atoms): 67 s on one H100.", "r²SCAN relaxation of the host alone in the perfect supercell, with a search for lower electronic states, in our DFT code (576 atoms): 24 s on one H100.", "r²SCAN relaxation of the defect in the perfect supercell, with a search for lower electronic states, in our DFT code, 17 runs (576 atoms): 29 to 312 s each on one H100.", "HSE06 single point of the defect in the perfect supercell, with a search for lower electronic states, in our DFT code, 5 runs (576 atoms): 49 to 63 s each on one H100.", "HSE06 single point of the host alone in the perfect supercell, with a search for lower electronic states, in our DFT code (576 atoms): 50 s on one H100.", "dielectric-dependent r²SCAN hybrid single point of the defect in the perfect supercell, with a search for lower electronic states, in our DFT code (576 atoms): 76 s on one H100.", "dielectric-dependent r²SCAN hybrid single point of the host alone in the perfect supercell, with a search for lower electronic states, in our DFT code (576 atoms): 72 s on one H100."]}